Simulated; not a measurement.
{"formula": "NbAlB3", "space_group": "Cmcm", "property": "relaxed structure and formation energy", "method": {"name": "r²SCAN", "program": "dft", "known_error": "On alloys and other crystals with few anions or none in our tests, it missed measured formation enthalpies by 0.05 eV per atom and volumes by 1.5% on average. Its competing phases and elements may have used any of our builds. Put on one zero, their energies agreed within 0.13 meV per atom in nine of ten, but about one magnetic run in fifty ended in another state."}, "notes": ["A learned potential took the relaxation's first steps, and DFT finished it. No distortion of lower symmetry was looked for, except any that an order of spins or orbitals brings, so the crystal may be unstable against one.", "The hull is built from a list of measured and predicted phases of these elements, in the same method. Most of those were relaxed by a learned potential and then loosely by DFT, which in a few left the potential's cell as it was.", "In our tests the cohesive energies of 22 transition metals missed by 0.4 eV per atom on average, and a compound carries its elements' errors in proportion.", "The states at the Fermi level are averaged over about 0.1 eV.", "A label such as B1 counts that element's sites, in the structure's order.", "The formation energy is relative to bcc Nb, fcc Al and α-rhombohedral B.", "Our list of phases has no other structure of this formula, so none was compared."], "structure": {"cell": {"a": 3.457, "b": 18.042, "c": 3.053}, "sites": [["Nb", "4c", 0, 0.0705, 0.25], ["Al", "4c", 0, 0.7963, 0.25], ["B", "4c", 0, 0.377, 0.25], ["B", "4c", 0, 0.4752, 0.25], ["B", "4c", 0, 0.6744, 0.25]], "relaxed_in": "r²SCAN", "before_relaxation": {"source": "a calculated one from the Alexandria database", "space_group": "Cmcm", "cell": {"a": 3.471, "b": 18.155, "c": 3.07}, "sites": [["Nb", "4c", 0, 0.0704, 0.25], ["Al", "4c", 0, 0.7957, 0.25], ["B", "4c", 0, 0.3769, 0.25], ["B", "4c", 0, 0.4752, 0.25], ["B", "4c", 0, 0.6741, 0.25]]}}, "values": {"formation_energy_eV_per_atom": -0.397, "energy_above_hull_meV_per_atom": 103, "cohesive_energy_eV_per_atom": 6.12, "band_gap_eV": 0.0, "states_at_fermi_level_per_eV_per_atom": 0.26, "unenhanced_sommerfeld_coefficient_mJ_per_K2_per_mol_of_atoms": 0.61, "density_g_per_cm3": 5.31, "volume_Å3_per_atom": 9.52, "magnetic_order": "none", "dimensions_of_bonding": 3, "is_polar": false, "nearest_neighbours_Å": {"B–B": 1.77, "Al–B": 2.2, "Nb–B": 2.44}, "neighbours": {"Nb": "12 B at 2.44 to 2.55 Å, 2 Al at 2.85 Å and 6 Nb (2 at 2.97, 2 at 3.05 and 2 at 3.46 Å)", "Al": "7 B (1 at 2.20, 2 at 2.26 and 4 at 2.37 Å), 2 Nb at 2.85 Å and 4 Al at 2.85 Å", "B1": "3 B (1 at 1.77 and 2 at 1.79 Å), 2 Al at 2.26 Å and 4 Nb at 2.49 Å", "B2": "3 B at 1.77 Å and 6 Nb (2 at 2.44 and 4 at 2.45 Å)", "B3": "2 B at 1.79 Å (117° apart), 5 Al (1 at 2.20 and 4 at 2.37 Å) and 2 Nb at 2.55 Å"}, "lowest_mixture_of_other_formulas": [{"formula": "Nb5B12", "space_group": "R-3m", "share_of_atoms": 0.68, "formation_energy_eV_per_atom": -0.719, "structure_is_from": "our own calculations"}, {"formula": "Al23B50", "space_group": "P-1", "share_of_atoms": 0.175, "formation_energy_eV_per_atom": -0.065, "structure_is_from": "the Materials Project"}, {"formula": "Al", "share_of_atoms": 0.145}], "energy_above_that_mixture_meV_per_atom": 103}, "notes_on_the_results": {"notes": ["No lower state came from starting with parallel or opposed spins.", "Its electrons could fill whole bands, but these overlap the next by at least 1.38 eV."]}, "run_times": {"relaxation_and_ground_state": ["The learned potential PET-MAD, first guess at the structure, which DFT may not use (10 atoms): 27 s on 4 vCPUs (Intel Xeon).", "r²SCAN single point, 7 runs (10 atoms): from 8 s (320 k-points, light settings) to 21 s (320 k-points, spin-polarised, light settings) on 4 vCPUs (Intel Xeon), summing to 98 s.", "r²SCAN single point, 4 runs (20 atoms, spin-polarised, light settings): from 4 s to 7 s (both of those: 160 k-points) on 16 vCPUs, summing to 24 s.", "r²SCAN relaxation, 2 runs (10 atoms): 4 s (384 k-points, 7 steps) and 24 s (880 k-points, 6 steps) on 16 vCPUs.", "r²SCAN single point with band energies (10 atoms, 528 k-points, bands at 401 k-points): 4 s on 16 vCPUs (AMD EPYC).", "Together these used 23 vCPU-minutes."]}}